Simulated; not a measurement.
{"formula": "VPt2", "space_group": "Immm", "property": "relaxed structure and ground state", "method": {"name": "PBE0", "program": "dft", "in_general": "The crystal is relaxed with density functional theory in a plane-wave PAW code, using PBE0, a hybrid functional with a quarter of exact exchange, with spin. DFT starts from a learned potential's guess (PET-MAD or PET-OMat) where that lies near the starting structure, and from the starting structure too where the guess goes far. A few collinear magnetic orders are tried wherever a moment survives, and the relaxation keeps the starting symmetry unless such an order lowers it. All this is at 0 K, for perfectly ordered crystals, without zero-point energy, spin–orbit coupling, a Hubbard U or long-range dispersion forces. Here r²SCAN relaxes each crystal first and searches its magnetic orders. PBE0 then relaxes it again on a coarser k-mesh, and its energy is corrected to the usual mesh by the change that r²SCAN shows between the two. In HSE06, where we tested it, that leaves an error of about 2 meV per atom in an insulator, and up to 20 in a metal. Where both functionals give a crystal no moments and a gap of over 0.15 eV, and r²SCAN shows that the coarser mesh displaces its structure, that is corrected in the same way.", "caveats": ["In a magnetic alloy or element, PBE0 has several states of the d orbitals, and one of lower symmetry may lie below this one. In our tests in HSE06 one did in four of eight such metals, by 0.04 to 0.21 eV per atom."]}, "notes": ["In a magnetic alloy or element, PBE0 has several states of the d orbitals, and one of lower symmetry may lie below this one. In our tests in HSE06 one did in four of eight such metals, by 0.04 to 0.21 eV per atom.", "PBE0 began from r²SCAN's result, and ran on a coarser k-mesh. Its energy is corrected to the usual mesh by the change that r²SCAN shows between the two, which in a metal leaves it uncertain by 5 to 20 meV per atom."], "structure": {"cell": {"a": 2.738, "b": 3.851, "c": 8.351}, "sites": [["V", "2a", 0, 0, 0], ["Pt", "4i", 0, 0, 0.3374]], "relaxed_in": "PBE0", "starting_structure": "a measured one from the Crystallography Open Database", "before_relaxation": {"space_group": "Immm", "cell": {"a": 2.73, "b": 3.8, "c": 8.323}, "sites": [["V", "2a", 0, 0, 0], ["Pt", "4i", 0, 0, 0.341]]}}, "values": {"volume_Å3_per_atom": 14.67, "density_g_per_cm3": 16.64, "formation_energy_eV_per_atom": -0.737, "band_gap_eV": 0.0, "magnetic_order": "antiferromagnetic", "net_spin_moment_μB_per_formula_unit": 0.0, "largest_atomic_spin_moment_μB": 1.66}, "measured": ["Measured at an unlisted temperature: a = 2.730 Å, b = 3.800 Å and c = 8.323 Å (Giessen and Grant, Journal of the Less-Common Metals 8, 114, 1965; COD 1538092). The relaxed volume is 2.0% larger. In the measured cell, the relaxed fractional coordinates put every atom within 0.03 Å of its measured place."], "notes_on_the_results": {"notes": ["Relaxed VPt₂: space group Immm, 3 atoms in the primitive cell, 14.67 Å³ per atom, 16.64 g/cm³", "Neighbours: V has 10 Pt (8 at 2.72 and 2 at 2.82 Å) and 2 V at 2.74 Å [cuboctahedron]. Pt has 7 Pt (1 at 2.72, 2 at 2.74 and 4 at 2.78 Å) and 5 V (4 at 2.72 and 1 at 2.82 Å) [cuboctahedron].", "Formation energy: −0.737 eV per atom, from bcc V (space group Im-3m, ferromagnetic in the lowest state that our search found in PBE0, unlike the real metal) and fcc Pt (space group Fm-3m, ferromagnetic in the lowest state that our search found in PBE0, unlike the real metal).", "Magnetism: antiferromagnetic, with no net moment. Spins are opposed in all of the V–V pairs at 2.74 Å and in all at 3.85 Å. The spins form alternating (110) layers, 2.2 Å apart. The moments within atomic spheres, whose radii are about 0.4 of each atom's shortest bond and so grow with it, are V ±1.65, Pt ±0.12 μB. This order is the lowest that a search in r²SCAN found from seven collinear starts. In r²SCAN itself, the best order with opposed spins lies 49 meV per V below the state without moments.", "r²SCAN had relaxed the crystal to 14.55 Å³ per atom.", "Band gap (PBE0): none, so it is a metal."]}, "run_times": {"this_calculation": ["r²SCAN single point, 13 runs: from 6 s (3 atoms, 960 k-points, light settings) to 65 s (6 atoms, 480 k-points, spin-polarised, light settings) on 4 vCPUs (Intel Xeon), summing to 4.3 min.", "r²SCAN single point, 2 runs (6 atoms, 972 k-points, spin-polarised): 14 to 35 s each on 16 vCPUs (Intel Xeon).", "r²SCAN relaxation, 2 runs (3 atoms, 960 k-points, spin-polarised, 6 steps): 21 to 22 s each on 4 vCPUs (Intel Xeon).", "r²SCAN relaxation, 5 runs: from 12 s (6 atoms, 8×8×8 k-mesh, spin-polarised, 6 steps) to 38 s (3 atoms, 4,608 k-points, spin-polarised, 6 steps) on 16 vCPUs, summing to 1.7 min.", "PBE0 single point, 3 runs: from 5.0 min (3 atoms, 576 k-points) to 13 min (6 atoms, 288 k-points, spin-polarised) on 16 vCPUs (AMD EPYC), summing to 25 min.", "PBE0 relaxation (6 atoms, 288 k-points, spin-polarised, 5 steps): 16 min on 16 vCPUs (AMD EPYC).", "Together these used 12 vCPU-hours."]}}